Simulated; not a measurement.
{"formula": "FeNbO4", "space_group": "C2/m", "property": "quasiparticle band gap", "method": {"name": "G₀W₀ from r²SCAN, without phonons or spin–orbit coupling, but for the values that name the coupling", "program": "VASP 6.6.1", "known_error": "In our tests on 16 magnetic insulators of 3d metals, G₀W₀ from r²SCAN missed the measured gap, mostly an optical one, by 0.35 eV on average and by 1.1 at worst, and was usually too narrow."}, "notes": ["The d orbitals of Fe are filled as in the ground state, but neither r²SCAN nor G₀W₀ has a U.", "Whether the gap is direct is judged in the zone of the magnetic cell, which is twice as large as the crystal's primitive cell and folds its bands.", "Excitations within a partly filled d shell can absorb light far below this gap.", "VASP gives the quasiparticle levels, in the ground state's magnetic order, and our own scripts extrapolate them in k-points and basis and interpolate them between k-points.", "The remaining notes are on the crystal's structure and ground state.", "r²SCAN+U can choose the wrong magnetic order, or give one to a crystal that really has none."], "values": {"band_gap_eV": 3.11, "gap_type": "indirect, but nearly direct", "least_direct_gap_eV": 3.22, "numerical_error_eV": 0.2, "band_gap_with_spin_orbit_eV": 3.1, "band_gap_in_r²SCAN_eV": 1.86, "quasiparticle_weight_at_valence_top": 0.71, "quasiparticle_weight_at_conduction_bottom": 0.66}, "measured": ["Measured on NbFeO4 (alloy, Pbcn): band gap 2.08 eV (photoelectrochemical spectral response).", "Measured on FeNbO4 (phase not stated): optical gap 2.05 eV (indirect, photoelectrolysis quantum efficiency)."], "structure": {"cell": {"a": 12.549, "b": 3.838, "c": 6.694, "beta": 107.55}, "sites": [["Fe", "4i", 0.1985, 0, 0.3103], ["Nb", "4i", 0.1032, 0, 0.7279], ["O", "4i", 0.054, 0, 0.3657], ["O", "4i", 0.137, 0, 0.0091], ["O", "4i", 0.2568, 0, 0.6472], ["O", "4i", 0.3651, 0, 0.2988]], "relaxed_in": "r²SCAN+U (U = 2.5 eV on Fe)", "starting_structure": "a calculated one from the Materials Project"}, "ground_state": {"method": "r²SCAN+U", "program": "our DFT code", "energy_above_hull_meV_per_atom": 0, "band_gap_eV": 2.71, "magnetic_order": "antiferromagnetic"}, "notes_on_the_results": {"notes": ["By their charge within the atoms' spheres, the states at the top are 51% O p and 34% Fe d, and those at the bottom 70% Fe d and 10% Nb d. In these runs r²SCAN's own gap is 1.86 eV. The electrons' permittivity ε∞, in the RPA on r²SCAN's orbitals, is 5.4 on the finest mesh. The quasiparticles' weights Z are 0.71 at the top and 0.66 at the bottom.", "Convergence: meshes of 2 and 8 k-points, with the screening and the empty bands cut off at 100 eV, put the two edge states 3.36 eV apart. Extrapolating the mesh changes that by −0.01 eV, and extrapolating the basis by −0.24 eV. These steps are numerical, and only their sum is G₀W₀'s gap. The basis's effect was found on a coarse mesh, in the chemical cell with parallel spins, with cutoffs of up to 360 eV, and carried to these states by a fit on their orbitals. The gap's numerical error is about ±0.20 eV, mostly from the basis.", "With spin–orbit coupling and the spins along c, the gap is 3.10 eV. The shifts are those of like states in self-consistent r²SCAN+U, at the edges' k-points and others near them in energy. That run has a U of 4 eV, starts from the collinear filling of the d orbitals, and tries no other."]}, "run_times": {"this_property": ["VASP, G₀W₀@r²SCAN quasiparticle energies with ground states in r²SCAN+U and r²SCAN, 2 runs (100 eV screening cutoff, spin-polarised): 2.5 min (12 atoms, 3 k-points, 400 bands) and 6.9 min (24 atoms, 2 k-points, 800 bands) on 16 vCPUs.", "VASP, G₀W₀@r²SCAN quasiparticle energies with ground states in r²SCAN+U and r²SCAN, 3 runs (spin-polarised): from 11 min (12 atoms, 3 k-points, 1,504 bands, 260 eV screening cutoff) to 35 min (24 atoms, 2×2×2 k-mesh, 800 bands, 100 eV screening cutoff) on 32 vCPUs, summing to 78 min.", "VASP, r²SCAN+U band energies with and without spin–orbit coupling, including ground states in r²SCAN+U and r²SCAN (24 atoms, 1 k-point, spin-polarised): 36 min on 16 vCPUs (AMD EPYC).", "Together these used 54 vCPU-hours."]}}